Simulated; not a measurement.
{"material": "amorphous SiO₂/largely crystalline HfO₂ with an oxide layer of 50% Al and 50% P", "family": "dipole layers between amorphous silica and largely crystalline hafnia", "design": {"dopant": "P", "codopant": "Al", "share": 50}, "added_cations_1e14_per_cm2": {"Al": 3.63, "P": 3.63}, "method": "Learned potentials made this structure. NEP89 quenched the two films, and PET-MAD relaxed them, and then, with every mass set to 25 u, melted the middle of the stack at 5000 K, held it at 3200 K for 4.5 ps, cooled it to 1400 K in 9 ps and then to 100 K, and relaxed it. r²SCAN at 500 eV (PAW, Γ point, dipole correction) then relaxed it for up to 12 steps, towards 0.12 eV/Å. Atoms tagged 0 stayed where the potentials put them, and those tagged 2 moved as one body. The undoped stacks' and crystalline oxides' values were calculated beforehand in the DFT code, with the same PAW files. A threshold shift is the vacuum step of a blank, which is the same stack with a layer of HfO₂, less this stack's. In trials with P alone, no chain of bonds joined the silica to the hafnia in 3 of 16 cells. The shift of such a cell is that of two separate faces with the oxide between them, and not of a bonded gate stack.", "check_against_measurements": "This method missed its check: for six elements, differences between mean shifts were 0.32 V off, where 0.25 was allowed and predicting no change gives 0.44. That supports a large change's direction, and not its size. The other quantities are unchecked. Measured with Al alone, in other stacks: +40 mV for each 10¹⁴/cm² (Suarez-Segovia et al., IEEE Electron Device Letters), and +0.12 V for 0.56 nm of its oxide (Zheng et al., IEEE Transactions on Electron Devices, 2022). No measured shift was compared for P.", "limits": "There is no silicon channel, gate metal or fixed charge, and the layer was put at the interface by hand. The potentials have no explicit long-range electrostatics. PET-MAD's energies favour large dipoles more than r²SCAN's do, so it probably exaggerates differences between layers. The slab's free faces can set its gap. The melt's height is fixed by an assumed volume for each oxide, which the added thickness mostly repeats.", "note": "This is one small glass. Its step scatters from glass to glass by 0.6 to 1.2 V, depending on the layer, so only the mean of many is a prediction. A state's shares are as the DFT code divides it among the atoms, and another division would give other shares.", "zero_of_the_shifts": "The blank only adds HfO₂ to HfO₂, which should shift nothing, yet its vacuum step lies 0.26 ± 0.05 V from that of the stack with no layer, for an unknown cause. So the zero of these shifts is unsure by about that much, and those from the blank were mostly more negative than the measured ones. This layer's mean shift is negative from the blank and positive from the stack with no layer, so the calculation doesn't show which way it moves a threshold.", "threshold_shift_of_all_cells_V": {"mean": -0.025, "standard_error": 0.11, "cells": 124, "mean_from_the_stack_with_no_layer": 0.246}, "r2SCAN": {"vacuum_step_hafnia_less_silica_eV": -1.743, "slab_gap_eV": 4.043, "highest_filled_state_shares": {"O": 0.95, "Si": 0.04, "Hf": 0.0, "Al": 0.0, "P": 0.0}, "lowest_empty_state_shares": {"O": 0.4, "Si": 0.0, "Hf": 0.59, "Al": 0.0, "P": 0.0}, "threshold_shift_V": 0.361, "largest_force_left_eV_per_angstrom": 0.089, "dopants": {"Al": {"effective_coordination_number": 3.88, "oxygen_bond_angstrom": 1.75, "share_of_its_oxygens_on_Si": 0.14, "share_of_its_oxygens_on_Hf": 0.5}, "P": {"effective_coordination_number": 3.71, "oxygen_bond_angstrom": 1.52, "share_of_its_oxygens_on_Si": 0.4, "share_of_its_oxygens_on_Hf": 0.2}}, "Si_O_Si_bridges": 44, "oxygens_on_one_Si": 9, "O_O_bonds": 0}, "structure_from_the_learned_potentials": {"cell_angstrom": [10.5, 10.5, 29.0], "elements": "O O O O O O O O Si O Si O O O Si O Si O O Si O Si O O Si Si Si O O O Si O O O Si O Si O O O Si O O O O O O O O Si Si Si Si O Si O O O O Si O O Si O Si O Si O O O Si Si Hf O O Hf Hf O O O O Hf O O O O O Hf O Hf O O O O Hf O O Hf O Hf O Hf O O O O O O Hf O O O O Hf Hf Hf O Hf O O Hf O O O Hf O Hf O O O Hf Hf O O Hf O Hf O O O Hf O Hf O O O O Al O O O P O P O O O O P O Al Al P O O Al O O", "tags": "001010101101101100101000000111100101010101101000101000101111001110101011212122221212212111121121211212122211222212112122112122122122112111121211111111111111111111111111", "positions_angstrom": [[5.346, 7.885, 5.535], [6.791, 5.822, 5.936], [8.501, 9.538, 10.134], [0.037, 2.566, 6.751], [6.824, 9.515, 12.469], [3.437, 4.273, 8.17], [10.13, 7.538, 11.677], [1.665, 0.792, 5.783], [3.529, 8.603, 11.194], [6.73, 0.608, 10.393], [1.586, 2.216, 6.545], [7.451, 5.039, 10.136], [1.434, 1.0, 10.914], [2.336, 8.826, 7.282], [8.137, 0.536, 9.53], [1.669, 3.552, 9.781], [7.77, 0.373, 6.384], [4.191, 5.452, 5.912], [8.46, 6.141, 12.564], [1.474, 7.513, 7.758], [7.404, 3.713, 12.331], [8.383, 5.905, 6.205], [7.542, 0.557, 7.98], [5.347, 9.317, 7.732], [9.937, 8.491, 5.995], [5.214, 8.133, 8.846], [2.143, 9.734, 5.921], [0.047, 3.155, 11.717], [4.434, 7.932, 12.327], [3.826, 8.117, 9.678], [10.473, 1.545, 11.419], [5.153, 6.782, 7.931], [8.458, 3.424, 8.071], [5.904, 5.829, 12.017], [2.932, 2.97, 8.985], [4.196, 5.762, 13.992], [5.375, 6.476, 6.334], [10.398, 4.701, 16.16], [8.534, 5.994, 7.831], [2.037, 8.212, 11.587], [9.028, 3.075, 6.573], [1.954, 10.444, 13.944], [9.932, 4.838, 9.719], [8.937, 9.77, 6.085], [1.294, 5.587, 11.37], [9.098, 7.178, 5.459], [3.725, 9.862, 5.48], [1.899, 6.135, 6.978], [9.371, 1.43, 10.178], [8.52, 4.809, 8.941], [7.021, 9.536, 10.893], [2.922, 4.879, 6.739], [5.168, 9.394, 6.103], [10.449, 7.977, 7.45], [0.244, 10.317, 14.076], [0.84, 8.941, 5.216], [6.276, 8.347, 10.047], [3.749, 10.214, 11.202], [10.164, 0.799, 12.849], [3.027, 1.146, 11.183], [6.382, 10.398, 5.67], [2.355, 1.893, 7.932], [1.003, 7.148, 10.95], [3.762, 2.144, 10.119], [7.394, 5.322, 11.743], [8.192, 1.866, 5.876], [5.101, 6.705, 13.118], [2.261, 3.598, 5.948], [1.3, 7.224, 9.346], [8.988, 4.465, 5.721], [0.6, 4.303, 10.687], [9.621, 7.293, 13.268], [3.85, 2.368, 23.358], [2.054, 5.517, 15.458], [2.56, 4.121, 23.728], [5.344, 7.692, 18.134], [1.184, 4.12, 22.259], [0.062, 9.37, 21.962], [7.842, 5.863, 21.768], [7.836, 9.365, 21.767], [3.972, 0.662, 20.068], [3.846, 9.368, 23.359], [9.164, 9.266, 17.541], [5.315, 5.869, 21.961], [5.0, 7.618, 23.78], [6.673, 4.052, 20.099], [2.588, 9.368, 21.776], [5.503, 3.964, 18.307], [1.398, 5.848, 18.268], [0.04, 4.184, 18.185], [1.224, 9.427, 18.157], [7.806, 7.616, 23.72], [9.227, 7.723, 19.805], [6.693, 9.506, 18.067], [1.183, 7.621, 22.26], [9.609, 2.332, 17.944], [2.555, 0.618, 23.73], [2.698, 9.417, 19.608], [1.434, 7.664, 20.096], [3.852, 5.868, 23.356], [9.161, 4.08, 19.759], [6.435, 4.119, 22.254], [4.168, 9.504, 18.153], [10.247, 7.62, 23.784], [5.002, 4.118, 23.781], [2.558, 7.621, 23.732], [6.682, 2.28, 18.187], [1.401, 4.006, 20.107], [9.095, 9.368, 23.351], [2.592, 5.872, 21.775], [0.064, 2.37, 21.962], [5.311, 9.37, 21.964], [3.93, 4.205, 19.514], [9.096, 2.369, 23.352], [5.361, 0.588, 18.643], [10.392, 0.427, 17.644], [4.998, 0.619, 23.783], [2.669, 2.33, 19.645], [7.805, 0.621, 23.716], [10.245, 0.619, 23.78], [0.15, 7.532, 18.302], [7.108, 10.251, 15.325], [7.808, 4.121, 23.729], [6.674, 7.658, 20.042], [6.428, 0.62, 22.251], [7.838, 2.377, 21.768], [8.057, 9.324, 19.682], [0.067, 5.871, 21.967], [10.249, 4.117, 23.782], [1.472, 0.715, 20.004], [1.181, 0.62, 22.258], [9.096, 5.867, 23.354], [9.312, 5.923, 18.151], [4.204, 4.196, 16.567], [6.43, 7.62, 22.25], [6.337, 5.777, 18.275], [2.705, 5.851, 19.734], [7.044, 5.369, 15.189], [3.918, 7.437, 19.577], [2.59, 2.366, 21.777], [7.938, 5.864, 19.622], [5.312, 2.37, 21.963], [8.188, 2.308, 19.591], [1.717, 2.778, 17.75], [8.504, 7.503, 14.606], [4.124, 2.072, 17.959], [0.121, 6.17, 14.035], [6.268, 10.426, 13.855], [0.37, 7.221, 16.279], [3.008, 1.844, 15.212], [8.611, 2.911, 14.515], [3.182, 0.88, 14.04], [9.215, 0.471, 19.501], [7.188, 6.831, 15.09], [6.568, 1.698, 13.41], [6.723, 0.582, 20.163], [4.259, 6.932, 16.759], [10.289, 8.821, 13.769], [0.585, 5.909, 15.5], [7.013, 7.6, 16.464], [3.768, 5.693, 15.658], [3.125, 2.802, 16.665], [7.574, 2.795, 13.52], [10.48, 0.34, 15.614], [6.103, 7.499, 14.167], [7.687, 9.242, 16.537], [4.474, 0.088, 14.134], [3.21, 1.743, 12.73]]}, "structure_after_r2SCAN": {"cell_angstrom": [10.5, 10.5, 29.0], "elements": "O O O O O O O O Si O Si O O O Si O Si O O Si O Si O O Si Si Si O O O Si O O O Si O Si O O O Si O O O O O O O O Si Si Si Si O Si O O O O Si O O Si O Si O Si O O O Si Si Hf O O Hf Hf O O O O Hf O O O O O Hf O Hf O O O O Hf O O Hf O Hf O Hf O O O O O O Hf O O O O Hf Hf Hf O Hf O O Hf O O O Hf O Hf O O O Hf Hf O O Hf O Hf O O O Hf O Hf O O O O Al O O O P O P O O O O P O Al Al P O O Al O O", "tags": "001010101101101100101000000111100101010101101000101000101111001110101011212122221212212111121121211212122211222212112122112122122122112111121211111111111111111111111111", "positions_angstrom": [[5.346, 7.885, 5.535], [6.791, 5.822, 5.936], [8.459, 9.555, 10.14], [0.037, 2.566, 6.751], [6.709, 9.494, 12.421], [3.437, 4.273, 8.17], [9.964, 7.377, 11.477], [1.665, 0.792, 5.783], [3.368, 8.584, 11.066], [6.661, 0.593, 10.358], [1.586, 2.216, 6.545], [7.306, 4.981, 9.978], [1.339, 0.95, 10.72], [2.336, 8.826, 7.282], [8.084, 0.544, 9.523], [1.634, 3.559, 9.729], [7.77, 0.373, 6.384], [4.191, 5.452, 5.912], [8.031, 6.322, 12.306], [1.474, 7.513, 7.758], [7.27, 3.748, 12.232], [8.383, 5.905, 6.205], [7.542, 0.557, 7.98], [5.347, 9.317, 7.732], [9.937, 8.491, 5.995], [5.214, 8.133, 8.846], [2.143, 9.734, 5.921], [0.084, 3.093, 11.708], [4.242, 7.882, 12.193], [3.771, 8.096, 9.584], [10.421, 1.511, 11.329], [5.153, 6.782, 7.931], [8.458, 3.424, 8.071], [5.568, 5.678, 11.715], [2.932, 2.97, 8.985], [3.841, 5.584, 13.631], [5.375, 6.476, 6.334], [9.992, 4.442, 15.769], [8.534, 5.994, 7.831], [1.857, 8.26, 11.458], [9.028, 3.075, 6.573], [1.776, 10.148, 13.704], [9.859, 4.822, 9.823], [8.937, 9.77, 6.085], [1.304, 5.561, 11.367], [9.098, 7.178, 5.459], [3.725, 9.862, 5.48], [1.899, 6.135, 6.978], [9.284, 1.479, 10.129], [8.52, 4.809, 8.941], [6.967, 9.528, 10.862], [2.922, 4.879, 6.739], [5.168, 9.394, 6.103], [10.449, 7.977, 7.45], [0.062, 10.151, 13.892], [0.84, 8.941, 5.216], [6.257, 8.304, 10.048], [3.657, 10.177, 11.068], [10.082, 0.692, 12.693], [2.915, 1.091, 11.056], [6.382, 10.398, 5.67], [2.355, 1.893, 7.932], [0.91, 7.081, 10.88], [3.733, 2.137, 10.118], [7.108, 5.298, 11.543], [8.192, 1.866, 5.876], [4.807, 6.542, 12.851], [2.261, 3.598, 5.948], [1.275, 7.116, 9.303], [8.988, 4.465, 5.721], [0.598, 4.272, 10.701], [9.327, 7.217, 13.028], [3.364, 2.102, 22.895], [1.658, 5.186, 15.03], [2.075, 3.855, 23.265], [4.967, 7.47, 17.681], [0.698, 3.853, 21.795], [-0.424, 9.104, 21.499], [7.356, 5.597, 21.305], [7.35, 9.098, 21.304], [3.496, 0.382, 19.59], [3.36, 9.102, 22.896], [8.85, 9.006, 17.244], [4.829, 5.602, 21.498], [4.514, 7.352, 23.316], [6.213, 3.771, 19.658], [2.102, 9.102, 21.313], [5.088, 3.711, 17.894], [0.99, 5.575, 17.833], [-0.396, 3.937, 17.793], [0.906, 9.061, 17.73], [7.32, 7.35, 23.257], [8.774, 7.431, 19.411], [6.321, 9.282, 17.645], [0.697, 7.354, 21.797], [9.211, 2.074, 17.605], [2.069, 0.352, 23.267], [2.344, 9.1, 19.13], [0.99, 7.372, 19.67], [3.366, 5.602, 22.893], [8.693, 3.85, 19.346], [5.949, 3.853, 21.79], [3.797, 9.255, 17.678], [9.761, 7.354, 23.32], [4.516, 3.852, 23.318], [2.072, 7.355, 23.269], [6.275, 2.037, 17.717], [0.942, 3.761, 19.672], [8.609, 9.102, 22.888], [2.106, 5.606, 21.312], [-0.422, 2.104, 21.499], [4.825, 9.104, 21.5], [3.49, 3.971, 19.087], [8.611, 2.103, 22.889], [4.948, 0.349, 18.178], [10.121, 0.208, 17.475], [4.512, 0.353, 23.32], [2.251, 2.104, 19.197], [7.319, 0.354, 23.253], [9.759, 0.353, 23.317], [-0.264, 7.276, 17.899], [6.89, 10.194, 15.142], [7.322, 3.855, 23.266], [6.21, 7.416, 19.588], [5.942, 0.354, 21.788], [7.352, 2.111, 21.305], [7.633, 9.058, 19.251], [-0.419, 5.605, 21.504], [9.763, 3.851, 23.319], [0.955, 0.516, 19.338], [0.695, 0.353, 21.795], [8.61, 5.601, 22.891], [8.886, 5.675, 17.715], [3.827, 4.001, 16.159], [5.945, 7.354, 21.787], [5.902, 5.52, 17.849], [2.279, 5.605, 19.29], [6.92, 5.133, 14.878], [3.478, 7.21, 19.116], [2.104, 2.1, 21.313], [7.51, 5.622, 19.173], [4.826, 2.104, 21.5], [7.744, 2.061, 19.153], [1.305, 2.602, 17.352], [8.233, 7.409, 14.452], [3.717, 1.887, 17.577], [-0.297, 5.939, 13.691], [6.052, 10.46, 13.7], [0.05, 6.948, 15.898], [2.644, 1.548, 15.026], [8.502, 2.652, 14.243], [2.939, 0.646, 13.856], [8.774, 0.222, 19.175], [6.949, 6.606, 14.824], [6.243, 1.765, 13.296], [6.253, 0.336, 19.712], [3.839, 6.728, 16.335], [9.997, 8.699, 13.54], [0.204, 5.631, 15.129], [6.672, 7.358, 16.192], [3.347, 5.481, 15.265], [2.711, 2.66, 16.311], [7.364, 2.758, 13.365], [10.315, 0.137, 15.426], [5.848, 7.223, 13.919], [7.429, 8.99, 16.173], [4.269, -0.071, 13.982], [2.991, 1.606, 12.625]]}, "run_times": ["melt and quench of 2 cells with the learned potential PET-MAD, 64 runs (168 atoms): 2,604 to 7,128 s each on 4 vCPUs (AMD EPYC, Intel Xeon).", "r²SCAN relaxation, 127 runs (168 atoms): 114 to 1,436 s each on 16 vCPUs (AMD EPYC, Intel Xeon).", "HSE06 single point, 4 runs (168 atoms): 409 to 771 s each on 16 vCPUs (AMD EPYC, Intel Xeon)."]}